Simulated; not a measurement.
{"formula": "ScFe2", "space_group": "Fd-3m", "property": "surface energy and work function", "of": {"face": "(1 1 1)", "terminations": ["Fe, with Sc at 0.51 Å beneath it as cut", "Sc, with 3 Fe at 1.52 Å beneath it as cut"]}, "method": {"name": "r²SCAN on a slab", "program": "dft", "known_error": "In our r²SCAN tests on four faces of Fe and Ni, work functions were 0.25 to 1.0 eV too low, and Fe's mean surface energy matched measurement; other magnets' are untested."}, "notes": ["The slab was started in the crystal's magnetic order, and no other was tried at the face.", "The surface stress is rough: in our test on one face of a metal, it went from 0.8 to 1.9 N/m with the mesh and the thickness.", "The moments are sizes, for each element's outermost atoms, however deep those lie. Each is within a sphere whose radius is about 0.4 of its atom's shortest bond, so a change in that bond at the face changes the value by that alone.", "The cut breaks 41.9 Sc–Fe (2.92 Å), 14.0 Fe–Fe (2.49 Å) and 14.0 Sc–Sc (3.05 Å) bonds per nm², for the two new faces together.", "The slab's two sides differ, so its energy and stress are their means, and any pair of numbers is in the order of the terminations.", "The slab is bare and stoichiometric. A learned potential (PET-OMat) chose its cut and starting positions, from which r²SCAN relaxed it, with its middle held. A reconstruction may have been missed, and no other thickness was tried.", "The remaining notes are on the crystal's structure and ground state.", "r²SCAN can give a metal moments that are too large, or that the real one lacks, and can choose the wrong order."], "structure": {"origin_choice": 2, "cell": {"a": 7.04}, "sites": [["Sc", "8a", 0.125, 0.125, 0.125], ["Fe", "16d", 0.5, 0.5, 0.5]], "relaxed_in": "r²SCAN", "starting_structure": "a measured one from the Crystallography Open Database", "slab": {"atoms": 18, "thickness_A": 12.2, "surface_cell": {"a": 4.98, "b": 4.98, "gamma": 120.0}}}, "values": {"mean_surface_energy_J_per_m2": 2.14, "work_function_eV": [3.57, 2.61], "mean_tensile_surface_stress_averaged_over_directions_N_per_m": 1.8, "outer_atoms_move_out_from_slab_middle_A": [{"Fe": -0.15}, {"Sc": -0.06}], "moment_within_spheres_of_topmost_atoms_μB": [{"Fe": 2.81, "Sc": 0.55}, {"Fe": 2.67, "Sc": 0.68}], "their_moment_within_spheres_in_the_crystal_μB": [{"Fe": 2.46, "Sc": 0.75}, {"Fe": 2.46, "Sc": 0.75}]}, "ground_state": {"method": "r²SCAN", "program": "dft", "energy_above_hull_meV_per_atom": 0, "magnetic_order": "ferrimagnetic"}, "notes_on_the_results": {"notes": ["Another cut of this face gives 2.1 J/m²."]}, "run_times": {"this_property": ["The learned potential PET-OMat, first guess at the structure, which DFT may not use (6 atoms): 8 s on 4 vCPUs (AMD EPYC).", "The learned potential PET-OMat, screening and relaxations of candidate slabs, 3 runs (at most 96 atoms): from 23 s (1 face) to 85 s (7 faces) on 16 vCPUs (AMD EPYC), summing to 2.2 min.", "r²SCAN relaxation in a fixed cell, 7 runs (spin-polarised, cell with vacuum): from 34 s (18 atoms, 64 k-points, 4 steps) to 8.2 min (60 atoms, 24 k-points, 5 steps) on 16 vCPUs (AMD EPYC), summing to 21 min.", "r²SCAN single point, 11 runs (spin-polarised): from 38 s (18 atoms, 121 k-points, cell with vacuum) to 6.0 min (60 atoms, 44 k-points, cell with vacuum) on 16 vCPUs (AMD EPYC), summing to 27 min.", "r²SCAN single point, 3 runs (6 atoms, spin-polarised): from 74 s (1,936 k-points) to 2.3 min (2,376 k-points) on 4 vCPUs (AMD EPYC), summing to 5.0 min.", "Together these used 14 vCPU-hours.", "These runs were for 7 cuts of its faces together."]}}